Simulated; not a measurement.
{"step": "BOC(CH3)(CHC(CH3)(O))* → acac* + B*", "abbreviations": {"acac": "acetylacetonate, C5H7O2"}, "face": "Ni(111)", "about": "Part of a network of reactions for the thermal atomic layer deposition of Ni on itself. The slab was cut from the crystal at rev-vdW-DF2's lattice (a = 3.497 Å), and is 6.1 Å thick, with its lowest 50% of atoms held. It's a magnet in rev-vdW-DF2, with up to 0.7 μB on an atom, and the learned potentials that proposed its structures take no spin. In rev-vdW-DF2's tests of this slab with Cl, CO and an adatom, a finer k-mesh than the energies' moved an energy of adsorption by up to 0.01 eV (0.8%), a wider cell (where the site was the same) by 0.007 eV (0.4%), and more held layers by 0.01 eV (0.6%), where the percentages are of those energies' mean size. r²SCAN+rVV10 makes the clean slab a stronger magnet than rev-vdW-DF2 does (0.81 μB an atom against 0.65), and can stand apart on it: counted from CH₄ and H₂, it puts a C atom 0.48 eV higher, against at most 0.13 on the pure metals without spin.", "method": "Plane-wave PAW DFT in our DFT code. rev-vdW-DF2 made the structures and vibrations, from starts that learned potentials proposed, and r²SCAN+rVV10, optB88-vdW and RPBE are single points on those structures. optB88-vdW is close kin to rev-vdW-DF2, so their agreement shows little, and RPBE has no dispersion, so it binds large fragments too weakly. A star marks what is adsorbed. Each fragment is alone in its cell on a clean face, where a film that grows is crowded and rough. Energies are electronic, with no zero-point energy unless they say so. The slab is Ni64, with its lowest 32 atoms held, in a cell of 0.85 nm² by 22.5 Å, with a dipole correction. Its k-mesh is 2×2 shifted for structures and 3×3 shifted for energies, which are extrapolated from a Gaussian smearing of 0.2 eV. Each energy had a search for lower electronic states. rev-vdW-DF2's also tested for a magnet, and the other methods have spin only where it found one. Wavenumbers are with the slab held still, so by the reduced mass the stretch of a bond to one of its atoms is too low, by up to about half where that atom is much the lighter. Reactants and products are each at their lowest found, and apart, from runs that aren't among those timed here. Atoms count as bonded within 1.22 times the sum of their covalent radii plus 0.1 Å, and hollows of different stacking aren't told apart.", "search": "The learned potential PET-MAD began 18 scans and 40 guesses with the bonds half made, and refined the lowest, which it also tried at 24 other places. Another learned potential climbed from 32 copies of the lowest tops. DFT tried 4 of the lowest paths, and a lower one may exist. Moves between sites and conformers are taken to be faster than the step. One calculator jumped between all these structures, which is the likely cause of any warning on its trajectory's energy.", "known_errors": ["Against 15 barriers of small molecules on Ru, Rh, Ir and NiAl, derived from measurements (three are those of functionals that match molecular beams, one of them RPBE), the mean absolute error was 0.41 eV (46% of the mean size) in rev-vdW-DF2, 0.50 (55%) in r²SCAN+rVV10, 0.35 (39%) in optB88-vdW and 0.16 (18%) in RPBE. On average rev-vdW-DF2 put the 7 from the gas 0.56 eV (77%) too low, the 5 splittings on the surface 0.29 eV (31%) too low and the 3 recombinations 0.28 eV (22%) too high. In rev-vdW-DF2, 29 differences between them of over 0.2 eV (0.87 on average) were 58% off, and 86% had the right sign. So rev-vdW-DF2 missed our pass mark (0.2 eV and 25%, with differences under 50% off and 85% right in sign). RPBE met it. Trends between faces are barely tested. No measured case had a halogen, a precursor or a large ligand, or was on Mo or a silicide.", "A random 162 steps were searched again on PET-MAD alone, about three times as hard and from another seed. In rev-vdW-DF2 its top was over 0.1 eV lower (about 14% of a typical barrier) in 24, and that much higher in 11. Only 10 of the lower ones were converged saddles that lead to the products, and those were at most 0.5 eV lower.", "As a test of the program alone, VASP made r²SCAN+rVV10 single points on the same structures for 1099 steps of smaller fragments without spin. Its barriers differed from our DFT code's by a mean 0.004 eV (0.6% of their mean size), and by at most 0.03."], "outcome": "The top is a saddle that was converged on DFT's forces, with a negative curvature along its mode. DFT relaxations from its two sides gave the structures before and after it. Those could stop at 0.05 eV/Å, so either may be a shelf and no true minimum.", "top_above_the_reactants_eV": {"rev-vdW-DF2": 1.78, "r²SCAN+rVV10": 1.66, "optB88-vdW": 1.75, "RPBE": 1.78, "range": "0.12 eV, 7% of their mean size (0.12 eV without RPBE)"}, "reaction_energy_eV": {"rev-vdW-DF2": 1.09, "r²SCAN+rVV10": 0.79, "optB88-vdW": 1.1, "RPBE": 1.19, "range": "0.40 eV, 38% of their mean size (0.31 eV without RPBE)", "signs": "agree"}, "rates": {"about": "By transition-state theory, at kT/h over the highest in free energy of the top and the two sides, with no tunnelling, diffusion or count of equivalent paths. Where two fragments meet, a constant is per site, and is to be multiplied by both coverages. The adsorbate's atoms vibrate harmonically on a rigid slab, with imaginary modes and those under 50 cm⁻¹ raised to that, which understates the entropy of what is loosely bound.", "°C": [200, 300, 400], "forward": {"rev-vdW-DF2_zero_point_change_to_the_top_eV": -0.05, "rev-vdW-DF2_prefactor_over_the_top_at_300_°C_per_s": "1.5e+13", "log10_rate_constant_per_s": {"rev-vdW-DF2": [-5.4, -2.1, 0.2], "r²SCAN+rVV10": [-4.1, -1.1, 1.1], "optB88-vdW": [-5.1, -1.8, 0.4], "RPBE": [-5.4, -2.1, 0.2], "range": [1.3, 1.0, 0.9], "range_without_RPBE": [1.3, 1.0, 0.9]}}, "backward": {"rev-vdW-DF2_zero_point_change_to_the_top_eV": -0.03, "rev-vdW-DF2_prefactor_over_the_top_at_300_°C_per_s": "1.8e+13", "log10_rate_constant_per_s": {"rev-vdW-DF2": [6.1, 7.4, 8.3], "r²SCAN+rVV10": [4.3, 5.9, 7.0], "optB88-vdW": [6.6, 7.8, 8.6], "RPBE": [7.2, 8.3, 9.1], "range": [2.9, 2.4, 2.1], "range_without_RPBE": [2.3, 1.9, 1.6]}}}, "in_rev-vdW-DF2": {"apart": {"BOC(CH3)(CHC(CH3)(O))*": "B to 3 Ni; C to 1 Ni (×2); C to 2 Ni; O to 2 Ni", "B*": "B to 3 Ni", "acac*": "C to 1 Ni (×2); O to 2 Ni (×2); C to 2 Ni"}, "along_the_path": {"before": {"eV_against_the_top_on_the_structures_mesh": -1.64, "parting_B1–O2_Å": 1.38, "bonded": "B to 3 Ni; C to 1 Ni (×3); O to 2 Ni"}, "top": {"eV_against_the_top_on_the_structures_mesh": 0.0, "parting_B1–O2_Å": 2.25, "bonded": "B to 4 Ni; O to 1 Ni; C to 1 Ni (×2); O to 2 Ni"}, "after": {"eV_against_the_top_on_the_structures_mesh": -0.16, "parting_B1–O2_Å": 2.96, "bonded": "B to 3 Ni; O to 1 Ni; C to 1 Ni (×2); O to 2 Ni"}}, "at_the_top": {"bonds_to_the_slab_Å": {"B1–Ni(s)": [1.81, 1.84, 2.03, 2.47], "O2–Ni(s)": [2.07], "C8–Ni(s)": [2.06], "C10–Ni(s)": [1.99], "O15–Ni(s)": [1.97, 2.02]}, "own_bonds_Å": {"O2–C3": 1.3, "C3–C4": 1.5, "C3–C8": 1.43, "C8–C10": 1.48, "C10–C11": 1.51, "C10–O15": 1.37}, "bader_charge_e": -0.63, "bader_charges_e": {"B1": 0.18, "O2": -1.09, "C3": 0.71, "C4": 0.01, "C8": -0.14, "C10": 0.46, "C11": 0.02, "O15": -1.0}, "work_function_eV": {"clean": 5.33, "with_it": 4.45}, "d_band_centre_of_the_bonded_atoms_when_clean_eV": -1.46, "moment_of_the_cell_μB": {"clean": 41.45, "with_it": 39.34}, "largest_move_of_a_slab_atom_Å": 0.21, "wavenumbers_cm-1": "171i 82 104 133 139 149 187 190 200 217 288 305 397 402 491 500 518 539 569 597 751 835 908 936 980 986 992 1122 1171 1192 1331 1336 1340 1375 1407 1412 1414 1426 2900 2928 2976 2985 2996 3034 3035", "structure_Å": "B1 0.00 0.00 1.08; O2 -1.85 -0.65 2.18; C3 -2.58 0.39 2.43; C4 -1.98 1.49 3.26; H5 -2.01 1.16 4.32; H6 -2.54 2.43 3.17; H7 -0.93 1.65 2.99; C8 -3.96 0.49 2.05; H9 -4.48 1.38 2.42; C10 -4.87 -0.68 1.91; C11 -4.78 -1.83 2.88; H12 -5.08 -1.47 3.88; H13 -3.75 -2.21 2.94; H14 -5.45 -2.64 2.59; O15 -6.15 -0.27 1.62; Ni(s) 0.50 -1.34 -0.03; Ni(s) -0.89 1.11 -0.08; Ni(s) 1.51 0.94 0.10; Ni(s) -1.97 -1.18 0.18; Ni(s) -3.34 0.98 0.15; Ni(s) -4.46 -1.22 0.05; Ni(s) -6.95 -1.24 0.10; Ni(s) -5.88 0.97 0.05"}}, "run_times": ["a search for a fragment's poses with the learned potential PET-MAD (79 atoms): 738 s on 16 vCPUs (Intel Xeon).", "a search for a step's saddles with the learned potential PET-MAD (79 atoms): 1,368 s on 16 vCPUs (Intel Xeon).", "rev-vdW-DF2 search for a saddle and its ends in our DFT code, with the learned potential PET-MAD choosing the steps, 2 runs (79 atoms): 790 to 1,666 s each on 16 vCPUs (AMD EPYC, Intel Xeon).", "rev-vdW-DF2 relaxation of a slab in our DFT code (64 atoms): 78 s on 16 vCPUs (AMD EPYC).", "rev-vdW-DF2 single point on a slab in our DFT code, with a search for lower electronic states, 3 runs (64 to 79 atoms): 145 to 198 s each on 16 vCPUs (AMD EPYC, Intel Xeon).", "r²SCAN+rVV10 single point on a slab in our DFT code, with a search for lower electronic states, 2 runs (64 to 79 atoms): 550 to 554 s each on 16 vCPUs (AMD EPYC, Intel Xeon).", "optB88-vdW single point on a slab in our DFT code, with a search for lower electronic states, 2 runs (64 to 79 atoms): 158 to 251 s each on 16 vCPUs (AMD EPYC, Intel Xeon).", "RPBE single point on a slab in our DFT code, with a search for lower electronic states, 2 runs (64 to 79 atoms): 137 to 316 s each on 16 vCPUs (AMD EPYC, Intel Xeon).", "searches for saddles and their ends with a learned potential, and not DFT (79 atoms): 23 s on one shared H100.", "rev-vdW-DF2 force constants of an adsorbate by finite differences in our DFT code, 3 runs (79 atoms): 831 to 1,931 s each on 16 vCPUs (Intel Xeon)."]}